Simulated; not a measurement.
{"reaction": "[Cd(C₆H₄O₂)(H₂O)₃] ⇌ [Cd(C₆H₄O₂)(OH)(H₂O)₂]⁻ + H⁺", "what": "Loss of a proton from Cd(II) with 1 × catecholate, at a net charge of 0", "ligand": {"name": "catecholate", "as_a_neutral_molecule": "C₆H₆O₂", "SMILES_without_its_movable_protons,_and_with_its_donors_numbered": "[O-:1]c1ccccc1[O-:2]"}, "about": "An equilibrium in water at 25 °C and infinite dilution, of the sort that decides what wet etches, cleans and polishes dissolve and keep in solution. A complex here has one central atom, and is given in its lowest form found, with whatever number of bound waters that has. Ions and ligands are crossed to fill series, so many of these species would really precipitate, polymerise or react further, or form too slowly to be seen, and none of that is considered.", "series": ["Loss of a proton from M(II) with 1 × catecholate, at a net charge of 0", "Loss of a proton from Cd(II) with 1 × L, at a net charge of 0", "Loss of a proton from Cd(II) with n × catecholate, at a net charge of +2 − 2n", "Loss of a proton from Cd(II) with 1 × catecholate, at a net charge of q"], "method": {"solvent": "There are two models of the water, both inside a continuum. The fuller one gives each solute 12 explicit outer waters, beyond any that are bound to its centre. The other has no outer waters. The continuum has no hydrogen bonds, and hydrates small or highly charged ions too weakly, so without outer waters a reaction that neutralises charge is often too favourable by many powers of ten.", "structures": "The learned potential OrbMol-v2, with a cheap continuum and corrections from DFT, searched the number of bound waters, the donors, the protons' places, the shape and the conformation. The lowest forms were then relaxed in B3LYP-D4 by PySCF, in C-PCM water with SMD's radii, with def2-SVP on H to F, def2-TZVP on heavier atoms (less the main groups' f functions), and diffuse functions on N, chalcogens and halogens. They were ranked by their free energy in ωB97M-V, the main method, less 8 kJ/mol for each bound water, which is our estimate of its gain from outer waters. The lowest was given outer waters, as were any close second and any likely form with one or two more bound waters, which may last only among outer ones. The lowest of those was then taken, by that method and the potential's vibrations, or by DFT's own where those were in doubt. It's used in every method. The model with no outer waters uses the form from which that cluster was begun, which needn't be its own lowest. Except under its clusters, a species is described below as it is with no outer waters.", "outer_waters": "The learned potential searched about 250 arrangements of the outer waters on that form, and B3LYP-D4 relaxed the whole of the likeliest cluster in which the solute keeps its protons and ligands. Its vibrations are from one-sided differences of DFT's forces, less the potential's estimate of their anharmonic error. A solute X has the chemical potential of X(H₂O)₁₂, less that of (H₂O)₁₂ at a twelfth of the liquid's concentration. One minimum so stands for the liquid's many arrangements. Bound waters may come off as it relaxes, which leaves more than 12 outer ones, and those further ones are subtracted at water's own chemical potential. The solute's conformation isn't searched again among the waters, so it may keep an inner hydrogen bond that they would really open. A free ligand, or an ion with only water's ligands, usually has the mean of two or three independent searches. Any CCSD(T) value with outer waters is ωB97M-V's, plus what CCSD(T) changes in the reaction without them, in which each proton is for this counted as H₃O⁺ less H₂O. There is none if a species has another form among the waters.", "free_energies": "All methods share the terms for nuclear motion: a rigid rotor with B3LYP-D4's unscaled harmonic vibrations, from differences of its forces, with Grimme's free-rotor entropy for modes under about 100 cm⁻¹. Small imaginary wavenumbers, which waters' nearly free turns often give, count as real. The terms include the spin's multiplicity and the symmetry number, which for a complex and its clusters is that of its donors on the nearest ideal polyhedron, halved if it's chiral and its ligand isn't. A linear complex has the whole molecule's, if that is larger. Other forms, conformers and orbital degeneracy aren't counted. Solutes are at 1 mol/L, and water is the pure liquid.", "energies": "Final energies are single points by PySCF, in the def2-TZVPD basis with density fitting, in SMD's continuum of water at 25 °C, with SMD18's radii for Br and I and at least 2 Å for each metal. Elements past Kr have def2's scalar-relativistic core potentials, and there is no other relativity, no spin–orbit coupling and no counterpoise correction. The second continuum is C-PCM, with 1.2 times the van der Waals radii (1.32 Å for H, and at least 2.4 Å for metals) and no surface tensions. The values in a vacuum are on the same structures. There most ions with two or more negative charges don't bind their last electrons, which only the basis holds in. CCSD(T) is a composite estimate of its basis limit in a vacuum, with ωB97M-V's solvation energy added: Hartree–Fock in quadruple zeta, MP2's correlation extrapolated from triple and quadruple zeta (both by PySCF), and Psi4's DLPNO-CCSD(T) less its local MP2 in triple zeta, with its normal cut-offs, but for a tight one on pairs and looser ones on triples. The bases are jun-cc-pV(n+d)Z for H, B to F and Al to Cl, cc-pwCVnZ for the d block, and aug-cc-pwCVnZ less its highest diffuse shell for the heavier p block, with core potentials from Cu on. The d block's outer cores and the heavier p block's d shells are correlated, and other cores are frozen. On 14 small reactions of ours, the local approximation was 0.014 eV (0.6% of their mean size) from canonical CCSD(T) on average, and at most 0.04 eV (3%), and bound every complex a little too weakly.", "water": "With outer waters, a water molecule's chemical potential is the step from (H₂O)₁₂ to (H₂O)₁₃, by the means of about 16 searches of each. Without them, it's that of one molecule in the continuum, at 55.34 mol/L.", "protons": "With outer waters, the proton's chemical potential is calculated, as the step from (H₂O)₁₂ to H⁺(H₂O)₁₂. Without them it isn't calculated: its hydration free energy is −1112.5 kJ/mol, which Tissandier and colleagues derived from measurements (as given by Kelly, Cramer and Truhlar, J. Phys. Chem. B 111, 408).", "properties": "Charges, spins and Wiberg's bond orders are of ωB97M-V's orbitals in SMD, in intrinsic atomic orbitals that are built on the free atoms' Hartree–Fock orbitals. The frontier levels are that calculation's too, where the lowest empty one is often a diffuse state, and the dipole is about the centre of mass.", "tests": "Of 464 species that were searched again with twice the starts, 13 came out over 14 kJ/mol lower with outer waters, which is 2.5 powers of ten in a constant, and 13 as much higher. The largest fall was 25 kJ/mol. Of 925 searches of outer waters on ions that had several, 1 ended over 25 kJ/mol above their middle one, or the lower of two. Such a stray is left out, but wouldn't be noticed in a complex with a ligand, which nearly always has only one. In 189 reactions with no outer waters, ωB97M-V/def2-QZVPPD was 2.9 kJ/mol from the main method on average (4.2% of their free energies' mean size). In 189 reactions with no outer waters, ωB97M-V by Psi4 was 0.9 kJ/mol from the main method on average (1.3% of their free energies' mean size).", "runs": "The runs below include those on rival forms, whose warnings needn't apply to the forms that are used."}, "results": [{"model": "with 12 outer waters", "equation": "[Cd(C₆H₄O₂)(H₂O)₃] ⇌ [Cd(C₆H₄O₂)(OH)(H₂O)₂]⁻ + H⁺", "known_error": "Against 183 pKa values of complexes and oxoacids that were measured, or follow from measured constants, ωB97M-V's values with 12 outer waters were 1.6 powers of ten off on average (26% of their mean size), with a mean error of −0.3. The other methods' average misses were: PBE0-D3(BJ) 2.2, r²SCAN-D4 2.6, CCSD(T) 2.1 (on 81). Between like-charged cases that differ only in the ion or the ligand, the 1548 changes were off by 55% of their measured mean size, and 90% of the 1221 of a power of ten or more had the right sign. Within one oxidation state, the 563 changes were off by 80% of their measured mean size, and 85% of the 362 of a power of ten or more had the right sign. The check of ωB97M-V, whose marks were 2 powers of ten, 50% and 85%, was missed. For the 50 with this case's charges, the mean error was −1.0, with a standard deviation of 2.2. For the 7 with this ion, the mean error was −0.4, with a standard deviation of 1.8. Too few have this ligand to give an error for those.", "scatter": "Independent searches of one solute's outer waters scatter by about 6 kJ/mol, which here is a standard deviation of about 1.4 in the value.", "pKa": {"ωB97M-V": 10.1, "PBE0-D3(BJ)": 9.4, "r²SCAN-D4": 8.8}, "agreement": "The 3 methods agree in sign, and span 1.3, or 13% of ωB97M-V's value. They share the structures and the model of the water, whose errors aren't in that spread."}, {"model": "with no outer waters", "equation": "[Cd(C₆H₄O₂)(H₂O)₃] ⇌ [Cd(C₆H₄O₂)(OH)(H₂O)]⁻ + H₂O + H⁺", "known_error": "Against 184 pKa values of complexes and oxoacids that were measured, or follow from measured constants, ωB97M-V's values with no outer waters were 3.7 powers of ten off on average (61% of their mean size), with a mean error of −1.6. The other methods' average misses were: PBE0-D3(BJ) 3.7, r²SCAN-D4 3.6, LC-ωPBE-D3(BJ) 3.8, CCSD(T) 4.3 (on 98). Between like-charged cases that differ only in the ion or the ligand, the 1583 changes were off by 91% of their measured mean size, and 87% of the 1256 of a power of ten or more had the right sign. Within one oxidation state, the 564 changes were off by 118% of their measured mean size, and 85% of the 363 of a power of ten or more had the right sign. The check of ωB97M-V, whose marks were 2 powers of ten, 50% and 85%, was missed. For the 51 with this case's charges, the mean error was −1.4, with a standard deviation of 3.9. For the 7 with this ion, the mean error was +0.0, with a standard deviation of 1.5. Too few have this ligand to give an error for those.", "pKa": {"ωB97M-V": 10.4, "PBE0-D3(BJ)": 11.9, "r²SCAN-D4": 11.4, "LC-ωPBE-D3(BJ)": 12.3, "CCSD(T)": 12.3}, "agreement": "The 5 methods agree in sign, and span 1.9, or 18% of ωB97M-V's value. They share the structures and the model of the water, whose errors aren't in that spread.", "in_another_continuum": {"ωB97M-V in C-PCM": 9.6}}], "free_energy's_parts_kJ_per_mol": {"ωB97M-V energy in a vacuum": 1307.9, "ωB97M-V SMD solvation": -61.6, "the protons' cited hydration": -1112.5, "B3LYP-D4 nuclear motion, with spin and symmetry": -74.5, "total with no outer waters": 59.2, "ωB97M-V change to the model with outer waters": -1.4, "total with 12 outer waters": 57.8}, "species": [{"species": "[Cd(C₆H₄O₂)(H₂O)₃]", "spin": "singlet", "coordination_number": 5, "shape": "distorted square pyramidal", "opposite_each_other": ["H₂O and phenolic O of C₆H₄O₂"], "bonds_to_the_centre": [{"donor": "phenolic O of C₆H₄O₂", "B3LYP-D4_lengths_Å": [2.197, 2.202], "ωB97M-V_bond_orders": [0.18, 0.18]}, {"donor": "H₂O", "B3LYP-D4_lengths_Å": [2.345, 2.346, 2.355], "ωB97M-V_bond_orders": [0.1, 0.1, 0.1]}], "ωB97M-V_charges_e": {"Cd": 1.57, "C₆H₄O₂": -1.75, "H₂O, on average": 0.06}, "most_positive_proton": {"on": "O", "ωB97M-V_charge_e": 0.433, "B3LYP-D4_bond_length_Å": 0.972}, "ωB97M-V_levels_eV": {"highest filled": -7.024, "lowest empty": 0.439}, "ωB97M-V_dipole_D": 17.59, "ωB97M-V_SMD_solvation_energy_kJ_per_mol": -228.8, "CCSD_T1_diagnostic": 0.0136, "B3LYP-D4_zero_point_energy_kJ_per_mol": 413.0, "symmetry_number": 1, "searched": {"relaxations by the learned potential": 528, "constitutions ranked by DFT": 66, "forms that DFT began to relax": 20}, "other_forms": [{"form": "[Cd(C₆H₅O₂)(OH)(H₂O)₃]", "spin": "singlet", "shape": "trigonal bipyramidal", "donors": {"phenolic O of C₆H₅O₂": 1, "H₂O": 3, "OH": 1}, "the_ligands'_movable_protons_are_on": {"phenolic O": 1}, "free_energy_above_it_with_no_outer_waters_kJ_per_mol": {"ωB97M-V": 19.6, "PBE0-D3(BJ)": 22.0, "r²SCAN-D4": 22.1, "LC-ωPBE-D3(BJ)": 22.5}}, {"form": "[Cd(C₆H₅O₂)(OH)(H₂O)]", "spin": "singlet", "shape": "seesaw", "donors": {"phenolic OH of C₆H₅O₂": 1, "phenolic O of C₆H₅O₂": 1, "OH": 1, "H₂O": 1}, "the_ligands'_movable_protons_are_on": {"phenolic O, bound to the centre": 1}, "free_energy_above_it_with_no_outer_waters_kJ_per_mol": {"ωB97M-V": 13.7, "PBE0-D3(BJ)": 12.5, "r²SCAN-D4": 20.8, "LC-ωPBE-D3(BJ)": 8.1}}], "B3LYP-D4_harmonic_wavenumbers_cm⁻¹": "29i 21 32 55 66 67 76 88 114 150 184 195 201 250 253 288 309 399 411 419 478 489 497 505 511 516 586 603 614 751 755 785 861 871 931 972 1048 1107 1141 1225 1276 1287 1338 1465 1508 1571 1574 1579 1601 1613 3150 3155 3167 3181 3748 3750 3752 3824 3825 3827", "B3LYP-D4_atoms_Å": "Cd 0.000 0.000 0.000; O 1.708 1.133 -0.790; C 1.428 2.442 -0.827; C 2.355 3.374 -1.325; C 2.074 4.749 -1.367; C 0.842 5.216 -0.905; C -0.102 4.306 -0.403; C 0.155 2.924 -0.349; O -0.752 2.066 0.133; H 3.318 2.997 -1.685; H 2.821 5.445 -1.761; H 0.606 6.284 -0.931; H -1.071 4.661 -0.039; O -1.074 -0.789 1.929; O -1.492 -1.163 -1.387; O 1.240 -1.992 0.200; H -2.274 -0.628 -1.603; H -1.468 -0.063 2.440; H 0.750 -2.763 -0.132; H -1.096 -1.386 -2.246; H -0.453 -1.218 2.541; H 2.047 -1.956 -0.339", "forms_compared_with_outer_waters": {"about": "Each is from its own search, and as DFT left it. Their free energies are by ωB97M-V and the learned potential's vibrations, and are unsure by about 10 kJ/mol. ", "forms": [{"form": "[Cd(C₆H₄O₂)(H₂O)₃]", "spin": "singlet", "shape": "trigonal bipyramidal", "donors": {"phenolic O of C₆H₄O₂": 2, "H₂O": 3}, "free_energy_kJ_per_mol": 0}, {"form": "[Cd(C₆H₅O₂)(OH)(H₂O)₅]", "spin": "singlet", "shape": "pentagonal bipyramidal", "donors": {"phenolic O of C₆H₅O₂": 1, "H₂O": 5, "OH": 1}, "the_ligands'_movable_protons_are_on": {"phenolic O": 1}, "free_energy_kJ_per_mol": 45}, {"form": "[Cd(C₆H₅O₂)(OH)(H₂O)₃]", "spin": "singlet", "shape": "trigonal bipyramidal", "donors": {"phenolic O of C₆H₅O₂": 1, "H₂O": 3, "OH": 1}, "the_ligands'_movable_protons_are_on": {"phenolic O": 1}, "free_energy_kJ_per_mol": 49}]}, "its_clusters_with_outer_waters": [{"hydrogen_bonds_given_to_the_outer_waters": 6, "hydrogen_bonds_taken_from_them": 6, "ωB97M-V_charge_on_them_e": -0.05, "B3LYP-D4_bonds_to_the_centre_Å": {"phenolic O of C₆H₄O₂": [2.222, 2.258], "H₂O": [2.262, 2.312, 2.343]}, "ωB97M-V_chemical_potential_less_that_with_no_outer_waters_kJ_per_mol": -49.5}], "the_first_cluster's_B3LYP-D4_atoms_Å": "Cd 0.000 0.000 0.000; O 1.936 1.050 0.289; C 1.783 2.357 0.566; C 2.890 3.204 0.734; C 2.728 4.563 1.036; C 1.444 5.096 1.176; C 0.326 4.266 1.009; C 0.468 2.904 0.703; O -0.608 2.108 0.536; H 3.890 2.774 0.624; H 3.609 5.200 1.162; H 1.305 6.154 1.414; H -0.685 4.670 1.116; O -0.815 -0.976 1.931; O -1.496 -0.449 -1.636; O 1.196 -1.846 -0.807; H -2.427 -0.175 -1.403; H -1.217 -0.217 2.421; H 0.661 -2.277 -1.511; H -1.478 -1.410 -1.851; H -0.071 -1.338 2.487; H 2.025 -1.465 -1.199; O 1.312 -1.965 3.194; H 2.050 -1.357 2.895; H 1.371 -2.024 4.159; O -4.274 0.004 1.703; H -3.939 -0.911 1.624; H -3.524 0.506 2.094; O -2.575 3.033 -0.960; H -3.013 3.744 -0.469; H -1.816 2.736 -0.373; O -0.865 -3.071 -2.133; H -0.984 -3.568 -2.956; H -1.012 -3.714 -1.388; O -3.868 0.608 -0.991; H -4.068 0.414 -0.045; H -3.501 1.526 -0.985; O 1.308 -3.837 1.110; H 1.297 -3.326 1.947; H 1.380 -3.138 0.421; O -2.013 1.349 2.629; H -1.895 1.907 3.412; H -1.488 1.773 1.884; O -1.184 -4.574 0.110; H -1.833 -3.960 0.517; H -0.328 -4.364 0.555; O 3.177 -0.340 2.215; H 2.714 0.199 1.514; H 3.827 -0.878 1.716; O 3.425 -0.444 -1.374; H 4.042 -0.908 -0.770; H 2.988 0.240 -0.801; O 4.923 -1.857 0.582; H 5.886 -1.767 0.660; H 4.757 -2.813 0.584; O -2.884 -2.472 0.981; H -2.976 -2.163 0.066; H -2.104 -1.973 1.329"}, {"species": "[Cd(C₆H₄O₂)(OH)(H₂O)]⁻", "spin": "singlet", "coordination_number": 4, "shape": "irregular, and nearest to tetrahedral", "bonds_to_the_centre": [{"donor": "phenolic O of C₆H₄O₂", "B3LYP-D4_lengths_Å": [2.164, 2.228], "ωB97M-V_bond_orders": [0.2, 0.15]}, {"donor": "OH", "B3LYP-D4_lengths_Å": [2.079], "ωB97M-V_bond_orders": [0.32]}, {"donor": "H₂O", "B3LYP-D4_lengths_Å": [2.638], "ωB97M-V_bond_orders": [0.04]}], "ωB97M-V_charges_e": {"Cd": 1.52, "C₆H₄O₂": -1.7, "OH": -0.79, "H₂O": -0.04}, "most_positive_proton": {"on": "O", "ωB97M-V_charge_e": 0.414, "B3LYP-D4_bond_length_Å": 0.97}, "ωB97M-V_levels_eV": {"highest filled": -7.117, "lowest empty": 0.594}, "ωB97M-V_dipole_D": 1.96, "ωB97M-V_SMD_solvation_energy_kJ_per_mol": -259.7, "CCSD_T1_diagnostic": 0.0145, "B3LYP-D4_zero_point_energy_kJ_per_mol": 318.3, "symmetry_number": 1, "searched": {"relaxations by the learned potential": 176, "constitutions ranked by DFT": 27, "forms that DFT began to relax": 9}, "other_forms": [{"form": "[Cd(C₆H₄O₂)(OH)]⁻", "spin": "singlet", "shape": "trigonal planar", "donors": {"phenolic O of C₆H₄O₂": 2, "OH": 1}, "free_energy_above_it_with_no_outer_waters_kJ_per_mol": {"ωB97M-V": -1.7, "PBE0-D3(BJ)": -3.2, "r²SCAN-D4": 1.8, "LC-ωPBE-D3(BJ)": -5.1}}], "B3LYP-D4_harmonic_wavenumbers_cm⁻¹": "37 41 52 64 85 110 150 189 213 227 303 309 386 460 480 493 520 585 601 616 729 744 752 757 790 863 873 934 975 1048 1107 1141 1224 1278 1286 1340 1466 1508 1577 1604 1618 3154 3159 3170 3183 3412 3801 3811", "B3LYP-D4_atoms_Å": "Cd 0.000 0.000 0.000; O -0.543 -2.091 -0.137; C -1.376 -2.453 0.848; C -1.847 -3.773 0.955; C -2.722 -4.162 1.981; C -3.141 -3.223 2.927; C -2.681 -1.899 2.843; C -1.806 -1.487 1.825; O -1.371 -0.220 1.742; H -1.513 -4.500 0.209; H -3.070 -5.197 2.034; H -3.823 -3.511 3.732; H -3.002 -1.155 3.578; O 1.311 1.443 -0.722; O -2.350 1.134 -0.386; H 2.015 0.989 -1.209; H -2.326 0.776 0.534; H -2.296 2.097 -0.287", "forms_compared_with_outer_waters": {"about": "Each is from its own search, and as DFT left it. Their free energies are by ωB97M-V and the learned potential's vibrations, and are unsure by about 10 kJ/mol. ", "forms": [{"form": "[Cd(C₆H₄O₂)(OH)(H₂O)₂]⁻", "spin": "singlet", "shape": "square pyramidal", "donors": {"phenolic O of C₆H₄O₂": 2, "OH": 1, "H₂O": 2}, "free_energy_kJ_per_mol": 0}, {"form": "[Cd(C₆H₄O₂)(OH)(H₂O)]⁻", "spin": "singlet", "shape": "tetrahedral", "donors": {"phenolic O of C₆H₄O₂": 2, "OH": 1, "H₂O": 1}, "free_energy_kJ_per_mol": 28}]}, "its_clusters_with_outer_waters": [{"its_form_in_this_cluster": {"form": "[Cd(C₆H₄O₂)(OH)(H₂O)₂]⁻", "spin": "singlet", "shape": "square pyramidal", "donors": {"phenolic O of C₆H₄O₂": 2, "OH": 1, "H₂O": 2}}, "hydrogen_bonds_given_to_the_outer_waters": 4, "hydrogen_bonds_taken_from_them": 8, "ωB97M-V_charge_on_them_e": -0.45, "B3LYP-D4_bonds_to_the_centre_Å": {"phenolic O of C₆H₄O₂": [2.238, 2.274], "OH": [2.181], "H₂O": [2.35, 2.411]}, "ωB97M-V_chemical_potential_less_that_with_no_outer_waters_kJ_per_mol": -67.0}], "the_first_cluster's_B3LYP-D4_atoms_Å": "Cd 0.000 0.000 0.000; O -0.749 -1.860 -1.072; C -1.643 -2.505 -0.302; C -2.521 -3.464 -0.829; C -3.446 -4.133 -0.013; C -3.502 -3.844 1.353; C -2.634 -2.887 1.900; C -1.703 -2.209 1.099; O -0.862 -1.294 1.610; H -2.466 -3.683 -1.900; H -4.117 -4.877 -0.450; H -4.217 -4.360 2.000; H -2.668 -2.651 2.967; O 1.629 0.666 -1.289; O -1.905 1.336 -0.331; H 1.923 1.527 -0.957; H -2.258 1.711 0.519; H -1.619 2.106 -0.881; O 0.828 1.424 1.760; H 0.160 1.328 2.474; H 0.737 2.330 1.370; O 0.675 3.755 0.370; H 0.291 4.540 0.788; H 0.155 3.621 -0.456; O -1.249 0.560 3.378; H -1.192 -0.255 2.786; H -1.285 0.247 4.294; O 0.219 1.219 -3.430; H -0.415 0.466 -3.496; H 0.817 0.978 -2.651; O 3.391 -1.095 -0.560; H 4.220 -0.998 -1.052; H 2.764 -0.378 -0.915; O 1.612 -3.224 -1.118; H 2.286 -2.536 -0.934; H 0.753 -2.731 -1.115; O -1.510 -0.949 -3.382; H -1.465 -1.632 -4.066; H -1.210 -1.388 -2.521; O -0.800 3.216 -1.939; H -1.307 3.870 -2.442; H -0.462 2.547 -2.596; O 1.656 1.585 -5.727; H 1.125 1.463 -4.900; H 1.354 2.430 -6.092; O -2.876 2.244 2.029; H -2.332 1.680 2.635; H -2.599 3.154 2.213; O 3.102 -0.223 2.068; H 3.297 -0.520 1.149; H 2.383 0.436 1.967; O -3.748 0.109 -2.061; H -3.187 0.548 -1.385; H -3.085 -0.314 -2.647; O 1.347 -2.314 2.825; H 0.526 -1.978 2.384; H 2.017 -1.630 2.609"}], "run_times": ["a search by a learned potential (OrbMol-v2, with a cheap continuum), with single points by B3LYP-D4 in C-PCM water in PySCF, 2 runs (3 to 25 atoms): 18 to 541 s each on 8 vCPUs (AMD EPYC, Intel Xeon).", "relaxation of the likeliest forms by B3LYP-D4 in C-PCM water, in PySCF, 3 runs (22 to 28 atoms): 283 to 1,099 s each on 8 vCPUs (AMD EPYC).", "a search by a learned potential (OrbMol-v2, with a cheap continuum), with single points and forces by B3LYP-D4 in C-PCM water in PySCF, 3 runs (28 to 31 atoms): 939 to 1,563 s each on 8 vCPUs (AMD EPYC).", "relaxation of the likeliest forms by B3LYP-D4 in C-PCM water, in PySCF, 2 runs (30 to 31 atoms): 1,251 to 1,608 s each on 16 vCPUs (AMD EPYC).", "relaxation of the likeliest forms by B3LYP-D4 in C-PCM water, in PySCF (3 atoms): 17 s on 4 vCPUs (AMD EPYC).", "vibrations by B3LYP-D4 in C-PCM water, in PySCF (3 atoms): 5 s on 4 vCPUs (AMD EPYC).", "def2-TZVPD single points in PySCF, in four functionals in SMD water, and in ωB97M-V also in C-PCM and a vacuum, 11 runs (3 to 25 atoms): 11 to 1,535 s each on 4 vCPUs (AMD EPYC).", "def2-TZVPD single points in PySCF, in four functionals in SMD water, and in ωB97M-V also in C-PCM and a vacuum, 2 runs (27 to 28 atoms): 798 to 961 s each on 8 vCPUs (AMD EPYC, Intel Xeon).", "vibrations by B3LYP-D4 in C-PCM water, in PySCF, 6 runs (15 to 25 atoms): 167 to 730 s each on 16 vCPUs (AMD EPYC, Intel Xeon).", "a search for forms with more bound waters by a learned potential (OrbMol-v2, with a cheap continuum), with single points by B3LYP-D4 in C-PCM water in PySCF, 2 runs (24 to 31 atoms): 157 to 267 s each on 8 vCPUs (AMD EPYC).", "a search of outer waters by a learned potential (OrbMol-v2, with a cheap continuum), 6 runs (51 to 67 atoms): 1,015 to 1,596 s each on 32 vCPUs (AMD EPYC).", "relaxation with outer waters by B3LYP-D4 in C-PCM water, in PySCF, 5 runs (51 to 61 atoms): 683 to 1,746 s each on 16 vCPUs (AMD EPYC, Intel Xeon).", "def2-TZVPD single points in PySCF, in three functionals in SMD water, 5 runs (54 to 67 atoms): 944 to 1,665 s each on 32 vCPUs (AMD EPYC).", "relaxation with outer waters by B3LYP-D4 in C-PCM water, in PySCF (67 atoms): 1,410 s on 32 vCPUs (AMD EPYC).", "vibrations with outer waters by B3LYP-D4 in C-PCM water, in PySCF, 6 runs (57 to 58 atoms): 2,080 to 2,697 s each on 32 vCPUs (AMD EPYC, Intel Xeon).", "def2-TZVPD single points in PySCF, in three functionals in SMD water (51 atoms): 1,387 s on 16 vCPUs (AMD EPYC)."]}